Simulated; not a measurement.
{"formula": "TiFe6Ga", "space_group": "P4/mmm", "property": "plasma frequency and Fermi velocity", "method": {"name": "r²SCAN", "program": "The DFT code and BoltzTraP2 26.3.1", "known_error": "In our tests on 28 metals, its plasma frequencies missed the measured ones by 13% in the median and were mostly too high, most of all in the magnets Fe and FeSn, at 1.7 and 2.6 times the measured."}, "notes": ["BoltzTraP2 interpolated the bands from 476 irreducible k-points. The sums over the Fermi surface are at 300 K, without spin–orbit coupling. The plasma frequency is Drude's, unscreened. All electrons are taken to have one mean free path λ, which isn't calculated. Correlations that make electrons heavier are left out.", "These are the figures of the magnetic order that is given, and can change much with that order.", "The remaining notes are on the crystal's structure and ground state.", "r²SCAN puts the magnetic metals Cr, Fe and Co too low in energy beside many of their compounds, so one that has been made can seem unstable, most of all where that element is among its competing phases.", "r²SCAN can give a metal moments that are too large, or that the real one lacks, and can choose the wrong order."], "values": {"plasma_frequency_eV": 3.58, "rms_fermi_velocity_1e5_m_per_s": 3.8, "resistivity_times_mean_free_path_1e-16_ohm_m2": 16.3, "lowest_plasma_frequency_eV": 3.06, "highest_plasma_frequency_eV": 3.81, "resistivity_times_mean_free_path_along_best_axis_1e-16_ohm_m2": 14.0, "resistivity_times_mean_free_path_along_worst_axis_1e-16_ohm_m2": 24.4, "spin_polarisation_of_current_percent": 18}, "structure": {"cell": {"a": 3.546, "c": 7.868}, "sites": [["Ti", "1a", 0, 0, 0], ["Fe", "1c", 0.5, 0.5, 0], ["Fe", "1d", 0.5, 0.5, 0.5], ["Fe", "4i", 0, 0.5, 0.2586], ["Ga", "1b", 0, 0, 0.5]], "relaxed_in": "r²SCAN", "starting_structure": "a guess, made by putting other elements into another crystal's structure, and relaxing or resizing it with learned potentials"}, "ground_state": {"method": "r²SCAN", "program": "dft", "energy_above_hull_meV_per_atom": 67, "magnetic_order": "ferrimagnetic"}, "notes_on_the_results": {"notes": ["The plasma frequency is 3.81 eV in the ab plane and 3.06 along c, with a root mean square of 3.58.", "The resistivity times λ is 14.0 × 10⁻¹⁶ Ω m² in the ab plane and 24.4 along c, with a harmonic mean of 16.3.", "The mean plasma frequency is 2.75 eV for the majority spin and 2.29 eV for the minority spin, which add in squares. In these sums the two spins have 0.12 and 0.30 states per eV and atom, with root-mean-square velocities of 5.44 and 2.88 × 10⁵ m/s. With one relaxation time, the current's spin polarisation is 18%, in favour of the majority spin."]}, "run_times": {"this_property": ["r²SCAN single point with band energies, 5 runs (8 atoms, 968 k-points, spin-polarised): from 14 s (bands at 196 k-points) to 37 s (bands at 320 k-points) on 16 vCPUs, summing to 1.9 min.", "BoltzTraP2, band interpolation and Boltzmann transport, 3 runs (8 atoms): from 9 s (10 bands, 84 irreducible k-points) to 12 s (10 bands, 476 irreducible k-points) on 4 vCPUs (Intel Xeon), summing to 30 s.", "Together these used 33 vCPU-minutes."]}}